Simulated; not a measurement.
{"material": "amorphous SiO₂/largely crystalline HfO₂ with an oxide layer of 75% Hg and 25% Ta", "family": "dipole layers between amorphous silica and largely crystalline hafnia", "design": {"dopant": "Hg", "codopant": "Ta", "share": 25}, "added_cations_1e14_per_cm2": {"Hg": 5.44, "Ta": 1.81}, "method": "Learned potentials made this structure. NEP89 quenched the two films, and PET-MAD relaxed them, and then, with every mass set to 25 u, melted the middle of the stack at 5000 K, held it at 3200 K for 4.5 ps, cooled it to 1400 K in 9 ps and then to 100 K, and relaxed it. r²SCAN at 500 eV (PAW, Γ point, dipole correction) then relaxed it for up to 12 steps, towards 0.12 eV/Å. Atoms tagged 0 stayed where the potentials put them, and those tagged 2 moved as one body. The undoped stacks' and crystalline oxides' values were calculated beforehand in the DFT code, with the same PAW files. A threshold shift is the vacuum step of a blank, which is the same stack with a layer of HfO₂, less this stack's.", "check_against_measurements": "This method missed its check: for six elements, differences between mean shifts were 0.32 V off, where 0.25 was allowed and predicting no change gives 0.44. That supports a large change's direction, and not its size. The other quantities are unchecked. No measured shift was compared for Hg.", "limits": "There is no silicon channel, gate metal or fixed charge, and the layer was put at the interface by hand. The potentials have no explicit long-range electrostatics. PET-MAD's energies favour large dipoles more than r²SCAN's do, so it probably exaggerates differences between layers. The slab's free faces can set its gap. The melt's height is fixed by an assumed volume for each oxide, which the added thickness mostly repeats.", "note": "This is one small glass. Its step scatters from glass to glass by 0.6 to 1.2 V, depending on the layer, so only the mean of many is a prediction. A state's shares are as the DFT code divides it among the atoms, and another division would give other shares.", "zero_of_the_shifts": "The blank only adds HfO₂ to HfO₂, which should shift nothing, yet its vacuum step lies 0.26 ± 0.05 V from that of the stack with no layer, for an unknown cause. So the zero of these shifts is unsure by about that much, and those from the blank were mostly more negative than the measured ones.", "left_out_of_the_mean_because": "the gap was under 0.2 eV", "r2SCAN": {"vacuum_step_hafnia_less_silica_eV": -0.963, "slab_gap_eV": 0.069, "highest_filled_state_shares": {"O": 0.91, "Si": 0.0, "Hf": 0.03, "Ta": 0.0, "Hg": 0.05}, "lowest_empty_state_shares": {"O": 0.9, "Si": 0.0, "Hf": 0.03, "Ta": 0.0, "Hg": 0.07}, "threshold_shift_V": -0.053, "largest_force_left_eV_per_angstrom": 0.086, "dopants": {"Hg": {"effective_coordination_number": 1.92, "oxygen_bond_angstrom": 2.077, "share_of_its_oxygens_on_Si": 0.64, "share_of_its_oxygens_on_Hf": 0.45}, "Ta": {"effective_coordination_number": 5.79, "oxygen_bond_angstrom": 1.988, "share_of_its_oxygens_on_Si": 0.0, "share_of_its_oxygens_on_Hf": 0.8}}, "Si_O_Si_bridges": 44, "oxygens_on_one_Si": 8, "O_O_bonds": 0}, "structure_from_the_learned_potentials": {"cell_angstrom": [10.5, 10.5, 29.0], "elements": "O Si O O O Si Si Si Si O O Si O O O O Si O O O O O O Si O Si O O O O O Si O O O O Si O O Si O O Si O Si Si O O O Si Si Si Si O Si Si O Si O O O Si Si O O O O O O O O O O Hf O O O Hf Hf Hf O O O Hf O O O O Hf Hf Hf Hf O Hf Hf O O O O O Hf Hf O O O Hf Hf Hf O O O O O O O Hf O O O O O O O Hf O O Hf Hf Hf O O Hf O O O O Hf O O O O O O Hf O O O Ta Hg O Hg Hg O Hg O Hg O O O O O Hg Ta", "tags": "1001110111111100000110001101011101111010101110000101000111010000011100012222111221212111111121221122212122212222111211122112121221112211221122121111111111111111111", "positions_angstrom": [[1.365, 8.572, 12.844], [4.524, 10.298, 5.703], [1.972, 4.996, 6.249], [3.11, 0.232, 9.322], [1.798, 4.669, 10.33], [2.373, 1.3, 10.286], [3.104, 3.962, 6.819], [8.999, 5.705, 10.89], [5.712, 8.821, 11.205], [1.113, 8.714, 10.082], [8.415, 5.377, 12.371], [1.387, 8.393, 14.481], [1.9, 0.319, 11.53], [7.159, 3.58, 10.715], [4.598, 0.019, 7.341], [3.506, 0.895, 5.04], [0.924, 6.164, 6.714], [7.426, 4.479, 6.096], [9.435, 8.549, 8.413], [1.026, 3.4, 12.47], [4.861, 9.707, 12.212], [1.912, 10.171, 6.644], [0.801, 6.593, 8.283], [9.848, 1.529, 6.047], [1.207, 6.764, 14.815], [7.304, 4.159, 12.279], [3.828, 8.836, 5.479], [7.857, 0.9, 12.049], [4.62, 3.964, 6.152], [0.961, 2.168, 10.064], [4.31, 5.113, 10.68], [0.097, 7.71, 9.278], [3.237, 8.404, 7.997], [0.471, 7.363, 17.644], [6.988, 0.693, 14.528], [3.723, 6.122, 13.195], [0.96, 9.472, 11.558], [7.57, 10.186, 7.296], [7.638, 3.022, 13.367], [2.565, 8.672, 6.523], [7.334, 9.023, 11.181], [9.697, 3.078, 6.454], [8.076, 1.435, 13.572], [5.494, 7.252, 11.565], [4.819, 5.868, 12.027], [2.15, 1.126, 5.922], [9.974, 0.565, 7.36], [9.91, 5.659, 6.33], [6.497, 2.114, 6.683], [3.268, 4.193, 9.876], [7.138, 0.727, 6.112], [8.431, 10.214, 11.142], [8.919, 4.444, 6.802], [8.658, 4.427, 8.42], [4.135, 9.626, 8.626], [7.306, 4.479, 9.345], [5.231, 9.083, 9.642], [0.722, 3.586, 10.89], [6.092, 4.233, 8.298], [9.874, 9.762, 11.696], [2.488, 2.455, 6.818], [8.942, 10.105, 8.178], [6.124, 3.7, 6.755], [1.508, 7.546, 6.04], [8.492, 1.073, 5.268], [7.63, 5.936, 9.995], [8.634, 0.248, 9.621], [9.938, 6.949, 10.563], [3.309, 4.565, 8.284], [6.03, 0.002, 5.167], [0.724, 1.404, 5.19], [3.435, 2.594, 10.313], [3.601, 2.731, 22.142], [5.351, 3.848, 22.424], [0.104, 5.258, 21.942], [5.344, 5.219, 23.893], [1.664, 9.374, 20.364], [5.366, 2.782, 18.895], [7.357, 5.79, 19.736], [7.104, 1.265, 23.533], [7.101, 0.008, 21.951], [9.236, 6.661, 19.941], [1.85, 10.469, 23.905], [1.736, 9.812, 16.838], [7.098, 7.982, 22.134], [5.29, 9.259, 20.206], [0.374, 9.258, 15.388], [9.043, 9.36, 20.293], [0.36, 5.681, 16.58], [3.652, 0.141, 19.758], [0.195, 8.076, 19.486], [2.133, 2.718, 18.114], [3.589, 5.259, 21.942], [0.223, 5.063, 19.754], [8.854, 3.847, 22.427], [8.847, 5.222, 23.894], [1.815, 1.248, 16.702], [5.157, 4.067, 20.386], [8.856, 10.469, 23.903], [5.351, 10.47, 23.907], [5.348, 9.1, 22.434], [3.478, 5.448, 19.644], [3.598, 0.007, 21.95], [9.06, 5.647, 15.576], [0.103, 2.732, 22.144], [3.594, 6.51, 23.527], [1.851, 3.849, 22.43], [0.143, 0.583, 19.905], [0.102, 0.009, 21.946], [0.097, 7.983, 22.137], [5.355, 2.412, 23.953], [1.843, 7.662, 23.957], [9.564, 1.178, 14.059], [3.433, 9.419, 18.134], [1.313, 3.996, 15.751], [3.602, 1.262, 23.533], [7.236, 6.485, 17.787], [6.837, 9.418, 18.156], [3.815, 3.98, 18.231], [1.854, 2.412, 23.96], [5.349, 7.659, 23.955], [6.996, 4.128, 18.534], [8.357, 3.076, 16.662], [7.096, 6.512, 23.523], [3.922, 1.533, 18.223], [7.094, 5.258, 21.938], [5.079, 8.003, 18.273], [8.849, 9.1, 22.43], [0.103, 1.261, 23.534], [0.023, 2.37, 18.549], [0.27, 9.905, 18.302], [7.095, 0.078, 19.791], [7.105, 2.733, 22.14], [8.844, 7.662, 23.954], [3.597, 6.731, 18.168], [8.757, 1.381, 19.983], [1.847, 9.1, 22.43], [3.596, 7.983, 22.143], [1.994, 1.401, 19.777], [1.908, 3.983, 20.342], [1.848, 5.22, 23.904], [8.852, 2.412, 23.96], [7.055, 1.626, 18.328], [0.097, 6.514, 23.527], [5.404, 1.261, 20.239], [6.094, 4.634, 15.73], [1.426, 4.773, 18.103], [8.651, 2.851, 18.562], [0.178, 2.515, 15.006], [5.529, 6.593, 19.818], [5.124, 3.032, 14.786], [1.42, 5.153, 13.481], [1.522, 6.611, 20.061], [4.535, 7.158, 14.827], [5.479, 8.106, 16.294], [7.022, 10.17, 16.28], [9.811, 4.307, 10.618], [8.858, 4.017, 20.28], [9.442, 4.83, 18.006], [2.768, 8.906, 15.195], [5.894, 4.83, 12.685], [4.692, 0.882, 13.411], [7.68, 4.992, 16.648]]}, "structure_after_r2SCAN": {"cell_angstrom": [10.5, 10.5, 29.0], "elements": "O Si O O O Si Si Si Si O O Si O O O O Si O O O O O O Si O Si O O O O O Si O O O O Si O O Si O O Si O Si Si O O O Si Si Si Si O Si Si O Si O O O Si Si O O O O O O O O O O Hf O O O Hf Hf Hf O O O Hf O O O O Hf Hf Hf Hf O Hf Hf O O O O O Hf Hf O O O Hf Hf Hf O O O O O O O Hf O O O O O O O Hf O O Hf Hf Hf O O Hf O O O O Hf O O O O O O Hf O O O Ta Hg O Hg Hg O Hg O Hg O O O O O Hg Ta", "tags": "1001110111111100000110001101011101111010101110000101000111010000011100012222111221212111111121221122212122212222111211122112121221112211221122121111111111111111111", "positions_angstrom": [[1.417, 8.599, 12.704], [4.524, 10.298, 5.703], [1.972, 4.996, 6.249], [3.122, 0.252, 9.306], [1.852, 4.711, 10.373], [2.389, 1.349, 10.23], [3.104, 3.962, 6.819], [9.023, 5.751, 10.855], [5.7, 8.891, 11.204], [1.106, 8.788, 10.004], [8.449, 5.427, 12.341], [1.363, 8.438, 14.319], [1.876, 0.395, 11.477], [7.171, 3.636, 10.71], [4.598, 0.019, 7.341], [3.506, 0.895, 5.04], [0.924, 6.164, 6.714], [7.426, 4.479, 6.096], [9.435, 8.549, 8.413], [1.003, 3.386, 12.421], [4.815, 9.777, 12.183], [1.912, 10.171, 6.644], [0.801, 6.593, 8.283], [9.848, 1.529, 6.047], [1.096, 6.828, 14.636], [7.315, 4.239, 12.252], [3.828, 8.836, 5.479], [7.903, 1.022, 11.972], [4.62, 3.964, 6.152], [0.997, 2.234, 9.967], [4.373, 5.154, 10.62], [0.106, 7.73, 9.255], [3.237, 8.404, 7.997], [0.374, 7.514, 17.448], [6.866, 0.742, 14.366], [3.671, 6.118, 13.106], [0.955, 9.539, 11.467], [7.57, 10.186, 7.296], [7.618, 3.107, 13.354], [2.565, 8.672, 6.523], [7.319, 9.103, 11.228], [9.697, 3.078, 6.454], [8.005, 1.513, 13.509], [5.484, 7.326, 11.578], [4.822, 5.923, 11.969], [2.15, 1.126, 5.922], [9.974, 0.565, 7.36], [9.91, 5.659, 6.33], [6.497, 2.114, 6.683], [3.303, 4.222, 9.869], [7.138, 0.727, 6.112], [8.434, 10.269, 11.133], [8.919, 4.444, 6.802], [8.658, 4.427, 8.42], [4.135, 9.626, 8.626], [7.308, 4.514, 9.328], [5.249, 9.11, 9.633], [0.739, 3.617, 10.834], [6.092, 4.233, 8.298], [9.876, 9.808, 11.69], [2.488, 2.455, 6.818], [8.942, 10.105, 8.178], [6.124, 3.7, 6.755], [1.508, 7.546, 6.04], [8.492, 1.073, 5.268], [7.65, 5.978, 9.964], [8.64, 0.263, 9.608], [9.967, 6.999, 10.567], [3.309, 4.565, 8.284], [6.03, 0.002, 5.167], [0.724, 1.404, 5.19], [3.465, 2.624, 10.303], [3.516, 2.806, 21.923], [5.266, 3.922, 22.205], [0.019, 5.332, 21.723], [5.259, 5.293, 23.674], [1.572, 9.455, 20.134], [5.28, 2.853, 18.673], [7.279, 5.839, 19.611], [7.019, 1.339, 23.314], [7.017, 0.083, 21.732], [9.137, 6.745, 19.749], [1.765, 10.543, 23.686], [1.672, 9.934, 16.691], [7.014, 8.056, 21.915], [5.217, 9.326, 19.972], [0.372, 9.367, 15.184], [8.95, 9.467, 20.059], [0.171, 5.871, 16.378], [3.557, 0.218, 19.568], [0.074, 8.202, 19.294], [2.04, 2.825, 17.955], [3.504, 5.333, 21.723], [0.102, 5.133, 19.544], [8.77, 3.921, 22.207], [8.763, 5.296, 23.674], [1.7, 1.368, 16.534], [5.083, 4.138, 20.162], [8.772, 10.544, 23.684], [5.267, 10.544, 23.687], [5.264, 9.174, 22.214], [3.427, 5.523, 19.505], [3.513, 0.082, 21.73], [8.857, 5.906, 15.428], [0.019, 2.806, 21.925], [3.51, 6.584, 23.308], [1.767, 3.924, 22.211], [0.051, 0.707, 19.718], [0.018, 0.084, 21.726], [0.012, 8.058, 21.918], [5.27, 2.486, 23.734], [1.759, 7.737, 23.738], [9.45, 1.209, 14.117], [3.35, 9.498, 17.939], [1.148, 4.162, 15.603], [3.518, 1.337, 23.314], [6.991, 6.627, 17.673], [6.773, 9.503, 17.955], [3.729, 4.092, 18.037], [1.769, 2.486, 23.741], [5.264, 7.734, 23.736], [6.897, 4.236, 18.335], [8.247, 3.253, 16.44], [7.011, 6.587, 23.303], [3.815, 1.62, 18.019], [7.009, 5.332, 21.719], [5.12, 8.047, 18.158], [8.764, 9.174, 22.21], [0.018, 1.335, 23.314], [-0.064, 2.542, 18.383], [0.177, 10.037, 18.101], [7.034, 0.181, 19.586], [7.02, 2.807, 21.92], [8.76, 7.736, 23.735], [3.506, 6.86, 18.01], [8.658, 1.498, 19.759], [1.762, 9.174, 22.211], [3.512, 8.057, 21.924], [1.911, 1.496, 19.594], [1.834, 4.08, 20.085], [1.763, 5.294, 23.685], [8.768, 2.487, 23.741], [6.97, 1.721, 18.085], [0.012, 6.588, 23.308], [5.324, 1.338, 20.008], [5.942, 4.819, 15.56], [1.3, 4.887, 17.858], [8.543, 2.962, 18.331], [0.042, 2.633, 14.934], [5.4, 6.643, 19.694], [4.951, 3.211, 14.564], [1.358, 5.2, 13.322], [1.437, 6.677, 19.8], [4.443, 7.202, 14.706], [5.344, 8.237, 16.127], [6.933, 10.264, 16.099], [9.847, 4.367, 10.57], [8.735, 4.117, 20.062], [9.302, 4.988, 17.811], [2.729, 8.918, 15.083], [5.912, 4.926, 12.655], [4.574, 1.044, 13.218], [7.512, 5.155, 16.481]]}, "run_times": ["melt and quench of 2 cells with the learned potential PET-MAD, 64 runs (163 atoms): 2,090 to 4,747 s each on 4 vCPUs (AMD EPYC, Intel Xeon).", "r²SCAN relaxation, 121 runs (163 atoms): 178 to 1,068 s each on 16 vCPUs (AMD EPYC, Intel Xeon).", "HSE06 single point, 3 runs (163 atoms): 569 to 988 s each on 16 vCPUs (AMD EPYC, Intel Xeon)."]}